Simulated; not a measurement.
{"formula": "ScVO4", "space_group": "Cmcm", "property": "band gap under pressure", "method": {"name": "r²SCAN, from cells of slightly less and more volume with the shape and atoms relaxed, at 0 K", "program": "dft", "known_error": "In our tests of r²SCAN on nine mostly stiff crystals without moments, the gap's dE/d ln V was on average 1.0 eV from the measured one and its dE/dP 7 meV per GPa, though a soft crystal's error per GPa can be many times that."}, "notes": ["The remaining notes are on the crystal's structure and ground state.", "In our tests on thirteen oxides of pentavalent V, the gap in r²SCAN was from 13% narrower than the measured one to 30% wider, and more often wider."], "caution": "Some of these results are doubtful; see the notes after them.", "values": {"gap_slope_with_pressure_meV_per_GPa": null, "gap_slope_with_log_volume_eV": null, "least_direct_gap_slope_with_log_volume_eV": -1.36, "hydrostatic_bulk_modulus_GPa": 85.7}, "measured": ["Measured on ScVO4 (zircon, I41/amd): bulk modulus 178 GPa (300 K, high-pressure powder XRD)."], "structure": {"cell": {"a": 5.682, "b": 8.43, "c": 6.518}, "sites": [["Sc", "4a", 0, 0, 0], ["V", "4c", 0, 0.3599, 0.25], ["O", "8f", 0, 0.2449, 0.0433], ["O", "8g", 0.24, 0.9752, 0.25]], "relaxed_in": "r²SCAN", "starting_structure": "a calculated one from the Open Quantum Materials Database"}, "ground_state": {"method": "r²SCAN", "program": "dft", "energy_above_hull_meV_per_atom": 13, "band_gap_eV": 3.44, "magnetic_order": "none"}, "notes_on_the_results": {"notes": ["With 2% less and more volume (steps of 0.02 in ln V), and the shape and atoms relaxed, the pressure changes by +1.76 and −1.67 GPa, which is a bulk modulus of 85.7 GPa. Each 1% of volume changes a by 0.08%, b by 0.56% and c by 0.35%.", "The r²SCAN gap changes by +15 meV when squeezed and by −25 meV when stretched. Those make no single slope, as the top of the valence bands moves to another k-point when squeezed. The squeezed side alone gives a dE/d ln V of −0.76 eV and the stretched side −1.24, and neither counts as a result.", "The least direct gap changes by +24 meV when squeezed and by −31 meV when stretched, so its dE/d ln V is −1.36 eV and its dE/dP is 15.9 meV per GPa.", "The remaining notes are on the crystal's structure and ground state.", "The crystal lies 13 meV per atom above another structure of this formula, a measured one (COD 4501809) in space group I4_1/amd."]}, "run_times": {"this_property": ["r²SCAN relaxation in a fixed cell, 8 runs (12 atoms, 240 k-points): from 7 s (1 step) to 16 s (5 steps) on 16 vCPUs (AMD EPYC), summing to 75 s.", "r²SCAN single point with band energies, 3 runs (12 atoms, 60 k-points, bands at 33 k-points): 9 to 10 s each on 4 vCPUs (AMD EPYC), summing to 29 s.", "Together these used 22 vCPU-minutes."]}}